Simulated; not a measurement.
{"material": "amorphous SiO₂/largely crystalline HfO₂ with an oxide layer of Bi, at 3.6×10¹⁴ cations/cm²", "family": "thinner and thicker dipole layers between amorphous silica and largely crystalline hafnia", "design": {"dopant": "Bi", "codopant": null, "share": 50, "cations": 4}, "added_cations_1e14_per_cm2": {"Bi": 3.63}, "method": "Learned potentials made this structure. NEP89 quenched the two films, and PET-MAD relaxed them, and then, with every mass set to 25 u, melted the middle of the stack at 5000 K, held it at 3200 K for 4.5 ps, cooled it to 1400 K in 9 ps and then to 100 K, and relaxed it. r²SCAN at 500 eV (PAW, Γ point, dipole correction) then relaxed it for up to 12 steps, towards 0.12 eV/Å. Atoms tagged 0 stayed where the potentials put them, and those tagged 2 moved as one body. The undoped stacks' and crystalline oxides' values were calculated beforehand in the DFT code, with the same PAW files. A threshold shift is the vacuum step of a blank, which is the same stack with a layer of HfO₂, less this stack's. The blank's layer has as many cations as this one. What HSE06 adds to the blank is taken from a blank with eight. No cell was tested for whether bonds still join the silica to the hafnia.", "check_against_measurements": "At this dose the method failed its check. With La, Al and Y, mean shifts from the blank were 0.165 V off, where predicting no shift gives 0.166, though the three came out in the measured order. From the stack with no layer, which wasn't the check's zero, they were 0.05 V off. The measured values were interpolated or scaled from other doses, and the other elements and quantities are unchecked at this one. No measured shift was compared for Bi.", "limits": "There is no silicon channel, gate metal or fixed charge, and the layer was put at the interface by hand. The potentials have no explicit long-range electrostatics. PET-MAD's energies favour large dipoles more than r²SCAN's do, so it probably exaggerates differences between layers. The slab's free faces can set its gap. The melt's height is fixed by an assumed volume for each oxide, which the added thickness mostly repeats.", "note": "This is one small glass. Its step scatters from glass to glass by 0.6 to 1.2 V, depending on the layer, so only the mean of many is a prediction. A state's shares are as the DFT code divides it among the atoms, and another division would give other shares.", "zero_of_the_shifts": "The blank only adds HfO₂ to HfO₂, which should shift nothing, yet its vacuum step lies 0.21 ± 0.05 V from that of the stack with no layer, for an unknown cause. So the zero of these shifts is unsure by about that much, and those from the blank were mostly more negative than the measured ones.", "threshold_shift_of_all_cells_V": {"mean": -0.483, "standard_error": 0.069, "cells": 128, "mean_from_the_stack_with_no_layer": -0.269}, "r2SCAN": {"vacuum_step_hafnia_less_silica_eV": -1.437, "slab_gap_eV": 3.635, "highest_filled_state_shares": {"O": 0.8, "Si": 0.02, "Hf": 0.01, "Bi": 0.17}, "lowest_empty_state_shares": {"O": 0.42, "Si": 0.01, "Hf": 0.08, "Bi": 0.5}, "threshold_shift_V": 0.008, "largest_force_left_eV_per_angstrom": 0.099, "dopants": {"Bi": {"effective_coordination_number": 3.64, "oxygen_bond_angstrom": 2.189, "share_of_its_oxygens_on_Si": 0.33, "share_of_its_oxygens_on_Hf": 0.67}}, "Si_O_Si_bridges": 44, "oxygens_on_one_Si": 8, "O_O_bonds": 0}, "structure_from_the_learned_potentials": {"cell_angstrom": [10.5, 10.5, 28.0], "elements": "O O O O O Si Si O O O O O O O Si O O Si O O O Si Si Si Si O O Si O O O Si O Si O O O O O O O Si O O O Si O Si O O Si Si O O Si O Si O O Si Si O O O Si O Si O O Si O Si O O O O Hf Hf O Hf Hf O O O O O O O O Hf O O Hf Hf O Hf O Hf Hf O O O Hf O Hf Hf O Hf O Hf O O O O Hf O Hf Hf O Hf O Hf O Hf O O O O O O O O O O O O O O O Hf Hf Hf O O O Bi O Bi O O Bi O Bi O", "tags": "0001000011000001111000010111010011111001001001101011111011010011100111102112122122111112222121222111112112221121221212221112111222121122212121121111111111", "positions_angstrom": [[8.595, 2.858, 5.137], [7.49, 2.323, 7.448], [4.572, 2.184, 7.732], [4.361, 6.831, 11.638], [8.938, 7.068, 8.389], [7.246, 3.088, 6.038], [4.482, 1.883, 6.143], [7.182, 4.684, 6.321], [9.86, 1.756, 12.072], [5.118, 0.052, 9.241], [0.291, 10.341, 7.802], [3.583, 8.041, 5.686], [9.866, 8.601, 6.096], [5.073, 6.066, 6.25], [10.054, 2.414, 5.74], [10.085, 4.744, 11.512], [2.072, 5.584, 11.982], [4.434, 1.567, 9.208], [4.868, 2.485, 10.437], [5.875, 2.416, 5.459], [7.478, 7.368, 6.287], [3.532, 6.531, 6.29], [8.811, 2.454, 8.37], [4.119, 8.407, 11.844], [6.568, 6.095, 6.824], [8.751, 3.678, 9.418], [2.915, 0.922, 9.453], [4.203, 2.77, 11.908], [2.935, 6.519, 7.81], [3.471, 4.982, 9.836], [10.207, 0.818, 5.402], [3.209, 9.513, 6.273], [4.473, 4.374, 12.181], [9.776, 8.599, 11.603], [10.058, 9.804, 12.66], [4.382, 10.096, 14.826], [9.005, 1.134, 9.275], [2.65, 5.409, 5.476], [6.499, 6.269, 8.445], [7.645, 3.666, 11.904], [4.184, 0.282, 5.898], [2.167, 3.931, 6.017], [1.031, 5.782, 9.56], [8.343, 9.506, 7.914], [10.048, 2.59, 7.35], [7.633, 6.896, 9.397], [8.42, 0.834, 14.116], [9.527, 10.202, 8.812], [7.995, 5.887, 10.572], [0.786, 3.398, 5.313], [3.576, 5.448, 11.386], [3.026, 9.268, 14.604], [9.859, 9.273, 10.113], [3.362, 8.932, 10.51], [0.697, 5.847, 11.156], [2.064, 4.099, 7.651], [3.585, 9.928, 9.276], [3.101, 8.707, 13.066], [1.741, 9.798, 5.678], [8.604, 4.394, 10.871], [8.673, 8.107, 7.12], [3.147, 9.31, 7.875], [0.252, 7.335, 11.64], [5.594, 9.032, 12.091], [7.078, 9.022, 11.44], [3.262, 2.797, 5.612], [2.335, 5.307, 8.722], [6.996, 8.29, 9.983], [7.676, 0.041, 11.631], [8.907, 0.561, 12.591], [7.988, 1.801, 17.403], [0.245, 10.005, 6.212], [4.005, 2.754, 22.796], [4.946, 2.751, 19.151], [7.212, 5.746, 15.439], [1.563, 2.753, 22.856], [9.243, 0.772, 18.68], [2.712, 4.502, 22.431], [9.213, 8.002, 20.842], [1.256, 9.874, 16.967], [0.124, 6.252, 21.332], [9.253, 9.757, 22.792], [5.298, 6.238, 19.232], [2.652, 8.072, 15.63], [3.112, 6.405, 17.847], [10.246, 0.847, 16.847], [1.431, 4.994, 15.633], [9.253, 2.757, 22.795], [6.811, 2.754, 22.849], [2.712, 1.002, 22.43], [6.492, 1.005, 21.031], [5.51, 7.713, 17.068], [7.958, 4.504, 22.423], [3.854, 4.663, 18.749], [1.563, 9.751, 22.855], [0.126, 2.754, 21.326], [9.215, 1.01, 20.838], [1.549, 2.919, 16.479], [3.845, 0.772, 18.658], [8.21, 9.584, 18.546], [2.261, 3.833, 18.112], [7.414, 4.307, 18.34], [2.712, 8.001, 22.432], [5.014, 1.217, 17.098], [9.009, 2.058, 15.544], [5.374, 6.255, 21.322], [6.488, 4.505, 21.032], [7.959, 8.003, 22.424], [5.108, 4.529, 17.106], [6.266, 2.819, 17.51], [3.965, 1.005, 20.844], [2.893, 9.431, 18.128], [6.812, 6.255, 22.848], [4.005, 9.757, 22.802], [9.504, 8.069, 18.596], [3.964, 8.008, 20.845], [4.308, 8.023, 18.579], [7.962, 1.005, 22.422], [1.24, 1.003, 21.04], [0.128, 9.752, 21.325], [10.435, 6.209, 19.26], [9.38, 4.55, 18.727], [3.167, 2.654, 15.324], [5.374, 2.754, 21.323], [6.47, 2.619, 15.425], [8.529, 6.505, 17.658], [10.123, 2.725, 19.222], [1.238, 4.505, 21.045], [1.565, 6.252, 22.863], [4.008, 6.255, 22.799], [0.207, 9.836, 19.133], [6.813, 9.755, 22.85], [9.928, 3.899, 16.827], [5.145, 9.792, 19.233], [9.21, 4.51, 20.84], [3.961, 4.508, 20.842], [9.253, 6.254, 22.804], [5.003, 2.026, 13.09], [1.24, 7.998, 21.043], [4.721, 1.525, 15.029], [5.374, 9.755, 21.326], [6.6, 6.082, 17.276], [2.205, 1.26, 17.563], [6.49, 8.005, 21.033], [8.751, 3.828, 14.488], [1.246, 1.37, 13.023], [8.282, 8.123, 12.105], [3.214, 6.047, 15.73], [1.778, 10.25, 14.992], [2.609, 2.604, 11.911], [9.666, 5.552, 15.452], [0.069, 8.31, 16.961], [6.754, 4.227, 13.798], [0.418, 2.322, 14.801]]}, "structure_after_r2SCAN": {"cell_angstrom": [10.5, 10.5, 28.0], "elements": "O O O O O Si Si O O O O O O O Si O O Si O O O Si Si Si Si O O Si O O O Si O Si O O O O O O O Si O O O Si O Si O O Si Si O O Si O Si O O Si Si O O O Si O Si O O Si O Si O O O O Hf Hf O Hf Hf O O O O O O O O Hf O O Hf Hf O Hf O Hf Hf O O O Hf O Hf Hf O Hf O Hf O O O O Hf O Hf Hf O Hf O Hf O Hf O O O O O O O O O O O O O O O Hf Hf Hf O O O Bi O Bi O O Bi O Bi O", "tags": "0001000011000001111000010111010011111001001001101011111011010011100111102112122122111112222121222111112112221121221212221112111222121122212121121111111111", "positions_angstrom": [[8.595, 2.858, 5.137], [7.49, 2.323, 7.448], [4.572, 2.184, 7.732], [4.451, 6.763, 11.567], [8.938, 7.068, 8.389], [7.246, 3.088, 6.038], [4.482, 1.883, 6.143], [7.182, 4.684, 6.321], [10.093, 1.638, 12.069], [5.19, 0.035, 9.167], [0.291, 10.341, 7.802], [3.583, 8.041, 5.686], [9.866, 8.601, 6.096], [5.073, 6.066, 6.25], [10.054, 2.414, 5.74], [10.132, 4.742, 11.507], [2.154, 5.509, 11.966], [4.504, 1.548, 9.204], [4.997, 2.444, 10.426], [5.875, 2.416, 5.459], [7.478, 7.368, 6.287], [3.532, 6.531, 6.29], [8.811, 2.454, 8.37], [4.245, 8.338, 11.782], [6.568, 6.095, 6.824], [8.793, 3.696, 9.39], [2.997, 0.897, 9.497], [4.41, 2.718, 11.935], [2.935, 6.519, 7.81], [3.484, 4.925, 9.81], [10.207, 0.818, 5.402], [3.209, 9.513, 6.273], [4.593, 4.338, 12.164], [9.867, 8.541, 11.565], [10.197, 9.689, 12.656], [4.765, 9.909, 14.725], [9.0, 1.133, 9.278], [2.65, 5.409, 5.476], [6.499, 6.269, 8.445], [7.782, 3.574, 11.896], [4.184, 0.282, 5.898], [2.167, 3.931, 6.017], [1.043, 5.773, 9.557], [8.343, 9.506, 7.914], [10.048, 2.59, 7.35], [7.647, 6.87, 9.397], [8.677, 0.723, 14.137], [9.527, 10.202, 8.812], [8.001, 5.848, 10.568], [0.786, 3.398, 5.313], [3.661, 5.376, 11.359], [3.371, 9.117, 14.578], [9.904, 9.26, 10.094], [3.482, 8.889, 10.468], [0.776, 5.809, 11.159], [2.064, 4.099, 7.651], [3.663, 9.911, 9.254], [3.255, 8.644, 13.02], [1.741, 9.798, 5.678], [8.665, 4.38, 10.854], [8.673, 8.107, 7.12], [3.147, 9.31, 7.875], [0.368, 7.304, 11.615], [5.704, 8.979, 12.067], [7.19, 8.995, 11.436], [3.262, 2.797, 5.612], [2.335, 5.307, 8.722], [7.062, 8.282, 9.977], [7.816, -0.004, 11.681], [9.102, 0.481, 12.594], [8.406, 1.595, 17.397], [0.245, 10.005, 6.212], [4.507, 2.551, 22.748], [5.415, 2.553, 19.105], [7.686, 5.602, 15.422], [2.065, 2.55, 22.808], [9.697, 0.582, 18.641], [3.215, 4.3, 22.383], [9.715, 7.799, 20.794], [1.702, 9.699, 17.004], [0.626, 6.049, 21.284], [9.756, 9.554, 22.744], [5.795, 6.043, 19.18], [3.081, 7.886, 15.584], [3.574, 6.229, 17.831], [10.708, 0.715, 16.828], [1.838, 4.77, 15.625], [9.755, 2.554, 22.747], [7.314, 2.552, 22.801], [3.214, 0.799, 22.382], [6.994, 0.802, 20.983], [5.992, 7.53, 17.028], [8.461, 4.301, 22.375], [4.314, 4.479, 18.704], [2.065, 9.548, 22.807], [0.628, 2.551, 21.278], [9.717, 0.808, 20.79], [1.95, 2.674, 16.471], [4.326, 0.57, 18.624], [8.706, 9.376, 18.523], [2.744, 3.662, 18.02], [7.878, 4.103, 18.28], [3.214, 7.798, 22.384], [5.44, 1.023, 17.033], [9.4, 1.907, 15.529], [5.876, 6.052, 21.274], [6.99, 4.302, 20.984], [8.461, 7.8, 22.376], [5.563, 4.358, 17.055], [6.691, 2.626, 17.461], [4.467, 0.802, 20.796], [3.389, 9.239, 18.08], [7.314, 6.052, 22.8], [4.507, 9.554, 22.754], [9.992, 7.862, 18.553], [4.466, 7.806, 20.797], [4.801, 7.842, 18.535], [8.464, 0.802, 22.374], [1.743, 0.8, 20.992], [0.63, 9.549, 21.277], [10.926, 6.0, 19.212], [9.848, 4.353, 18.686], [3.56, 2.41, 15.325], [5.877, 2.551, 21.275], [6.855, 2.454, 15.393], [9.002, 6.302, 17.636], [10.62, 2.536, 19.169], [1.741, 4.302, 20.997], [2.067, 6.049, 22.815], [4.51, 6.052, 22.751], [0.7, 9.647, 19.079], [7.315, 9.552, 22.802], [10.324, 3.693, 16.768], [5.641, 9.598, 19.189], [9.712, 4.307, 20.792], [4.463, 4.305, 20.794], [9.756, 6.051, 22.755], [5.311, 1.999, 13.066], [1.742, 7.796, 20.995], [5.12, 1.328, 14.974], [5.876, 9.552, 21.278], [7.062, 5.892, 17.267], [2.65, 1.072, 17.61], [6.992, 7.802, 20.985], [9.084, 3.654, 14.448], [1.491, 1.146, 12.969], [8.38, 8.06, 12.07], [3.602, 5.846, 15.716], [2.177, 10.123, 15.038], [2.829, 2.485, 12.024], [10.072, 5.358, 15.394], [0.527, 8.124, 16.912], [7.057, 4.106, 13.842], [0.786, 2.149, 14.742]]}, "run_times": ["melt and quench of 2 cells with the learned potential PET-MAD, 64 runs (154 atoms): 1,754 to 5,091 s each on 4 vCPUs (AMD EPYC, Intel Xeon).", "r²SCAN relaxation, 128 runs (154 atoms): 95 to 1,143 s each on 16 vCPUs (AMD EPYC, Intel Xeon).", "HSE06 single point, 4 runs (154 atoms): 344 to 1,081 s each on 16 vCPUs (AMD EPYC, Intel Xeon)."]}